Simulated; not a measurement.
{"material": "amorphous Si₇₇N₂₃ at 2.250 g/cm³", "family": "covalent amorphous films", "design": {"base": "Si", "second": "N", "second_percent": 23, "third": null, "third_percent": 0, "fourth": null, "fourth_percent": 0, "packing": 89}, "nominal_atomic_percent": {"N": 23.0, "Si": 77.0}, "method": "One cell of this glass, which learned potentials quenched from the melt and DFT then relaxed. One cell's values scatter about the glass's. Springs hindered gas molecules from forming while it was hot, and where there is Si they also hinder any O from bonding to C or H. The density is an input. So fast a quench leaves far more dangling bonds than a real film has, and the composition may really crystallise or unmix. VASP then calculated the cells in r²SCAN+rVV10 at one k-point, without spin. A cell counts as relaxed if no force is over 0.15 eV/Å. A learned potential proposes how the ions follow a strain or a field, and directions in which it slides are pinned. That can leave one cell's modulus a fifth too high. The moduli are Voigt's averages, an upper bound. Neighbours are counted within 0.4 Å of the sum of their covalent radii but not across four-membered rings, and their means are over the atoms other than hydrogen. The mean bond length averages each kind of bond's median, and leaves out bonds to hydrogen. The formation energy is from the elements' crystals and molecules, whose runs had their own cutoff and k-meshes, with no correction. The electrons' responses are plain r²SCAN's. ε∞ and the Born charges are from our DFT code, by perturbation theory on a 6×6×6 mesh, and the ions' part of κ from its r²SCAN+rVV10 forces at one k-point, all with the cells as VASP had relaxed them. VASP's spectrum, of independent electrons on a 2×2×2 mesh, serves only to test each cell's gap and ε∞. No index is given.", "check_against_measurements": {"summary": "Against measurements on deposited films, at their measured densities, this method's mean error, and its root-mean-square error in a change, were: Young's modulus 15% high and 31% (9 cases, and 4 with no value); index 31% high and 76% (10 cases, and 7 with no value); dielectric constant κ 4% low and 23% (13 cases, and 1 with no value). Over amorphous materials of all sorts, they were 1% high and 2% for 50 bond lengths, and 1% high and 13% for 53 coordination numbers. The index did no better than predicting no change. No formation energy or thermal conductivity was compared. Those cases had ε∞, the Born charges and the forces from VASP, so κ with our DFT code's hasn't been compared with measurements.", "properties": {"Young's modulus": {"bar": "missed, with an error in a change of 31%, against a bar of 22% and 143% for predicting no change", "least_change_taken_as_resolved": "37%"}, "dielectric constant κ": {"bar": "missed, with an error in a change of 23%, against a bar of 15% and 40% for predicting no change", "least_change_taken_as_resolved": "27%"}, "mean bond length": {"bar": "missed, with an error in a change of 2.7% among films, against a bar of 2% and 22% for predicting no change", "least_change_taken_as_resolved": "4%"}, "mean coordination number": {"bar": "missed, with an error in a change of 13% (15% among films), against a bar of 10% and 69% for predicting no change", "least_change_taken_as_resolved": "17%"}}, "failed": {"refractive index": "an error in a change of 76%, against a bar of 3.5% and 18% for predicting no change"}}, "atoms_in_the_cell": {"N": 24, "Si": 79}, "density_g_per_cm3": 2.25, "youngs_modulus_gpa": 119.617, "mean_coordination": 3.748, "mean_bond_length_angstrom": 2.155, "formation_energy_ev_per_atom": -0.147, "pressure_gpa": -3.672, "static_dielectric_constant": 13.945, "bulk_modulus_gpa": 72.505, "shear_modulus_gpa": 48.822, "electronic_dielectric_constant": 11.721, "hse06_gap_between_levels_at_gamma_ev": 1.092, "failures": [], "structure_from_the_learned_potential": {"cubic_cell_side_angstrom": 12.354, "positions_angstrom": {"N": [[1.141, 2.794, 2.943], [4.586, 6.038, 10.917], [5.909, 11.6, 0.346], [6.193, 2.702, 4.686], [7.041, 10.511, 2.632], [3.378, 0.33, 1.127], [9.284, 9.055, 3.192], [11.147, 12.079, 8.006], [2.673, 5.488, 8.645], [6.936, 7.57, 3.393], [3.837, 2.665, 3.208], [5.489, 5.132, 3.173], [1.043, 5.182, 6.349], [7.022, 5.632, 0.407], [4.777, 7.174, 8.309], [6.943, 5.481, 5.482], [9.298, 6.524, 2.04], [4.905, 7.365, 5.223], [6.01, 3.243, 1.634], [2.561, 7.623, 6.769], [8.771, 3.652, 1.464], [9.241, 6.973, 4.964], [7.814, 0.889, 1.474], [5.517, 0.532, 3.012]], "Si": [[2.478, 3.639, 3.71], [9.306, 8.682, 9.18], [7.244, 4.705, 9.581], [0.547, 1.462, 3.941], [10.824, 9.312, 2.42], [4.372, 10.512, 7.962], [6.394, 6.251, 11.16], [0.589, 1.907, 6.363], [2.334, 9.267, 7.381], [7.659, 2.684, 10.918], [10.875, 8.871, 7.42], [1.007, 8.845, 11.933], [1.866, 8.588, 9.75], [5.428, 3.369, 3.271], [8.658, 7.455, 3.373], [1.057, 10.666, 5.774], [10.482, 10.861, 0.458], [6.049, 0.886, 4.693], [5.727, 4.984, 1.394], [7.287, 10.201, 5.93], [5.095, 11.93, 9.829], [11.013, 7.036, 1.93], [2.639, 9.222, 1.231], [3.978, 6.022, 0.221], [1.765, 5.467, 0.818], [8.341, 10.345, 3.823], [3.719, 4.615, 7.45], [6.257, 1.605, 9.282], [6.759, 10.851, 11.242], [1.971, 12.011, 3.732], [0.286, 3.727, 1.722], [2.042, 3.744, 6.077], [4.329, 12.014, 12.183], [10.625, 1.788, 3.87], [2.023, 11.487, 1.388], [8.731, 5.34, 0.882], [1.654, 11.261, 9.939], [2.268, 8.317, 3.419], [1.563, 6.346, 7.522], [5.046, 10.965, 5.726], [11.841, 5.258, 5.549], [9.461, 0.62, 0.799], [7.872, 0.107, 5.974], [7.44, 2.583, 0.971], [9.748, 12.085, 4.675], [10.57, 5.373, 11.581], [10.914, 3.08, 5.836], [4.364, 8.925, 4.468], [3.658, 6.64, 9.547], [2.117, 5.95, 3.061], [6.015, 8.977, 2.713], [8.942, 3.156, 7.035], [11.607, 3.208, 11.861], [5.725, 3.605, 8.075], [10.373, 6.512, 9.513], [12.313, 6.769, 0.035], [8.997, 5.231, 8.105], [11.052, 11.087, 6.529], [0.336, 11.144, 12.0], [10.23, 2.666, 1.665], [9.917, 0.083, 9.216], [8.179, 1.146, 8.013], [0.548, 12.261, 7.841], [6.01, 6.36, 4.294], [6.886, 3.761, 5.953], [9.163, 10.622, 10.675], [4.732, 8.323, 0.741], [0.065, 8.993, 4.247], [9.877, 1.687, 11.038], [6.59, 12.039, 1.896], [12.186, 5.539, 3.239], [7.606, 8.524, 7.543], [0.002, 7.555, 8.699], [4.139, 6.828, 6.679], [10.86, 7.42, 5.546], [3.821, 0.943, 2.761], [5.599, 8.635, 8.738], [8.163, 6.498, 6.286], [6.006, 8.624, 11.102]]}}, "structure_relaxed_by_dft": {"cubic_cell_side_angstrom": 12.354, "positions_angstrom": {"N": [[1.222, 2.775, 2.865], [4.619, 6.048, 10.894], [5.759, 11.537, 0.332], [6.226, 2.695, 4.666], [7.039, 10.509, 2.602], [3.321, 0.227, 1.237], [9.276, 9.056, 3.173], [11.202, 12.073, 8.017], [2.678, 5.496, 8.63], [6.94, 7.565, 3.376], [3.853, 2.637, 3.261], [5.508, 5.129, 3.156], [1.031, 5.217, 6.356], [6.985, 5.642, 0.381], [4.789, 7.174, 8.292], [6.968, 5.476, 5.461], [9.298, 6.504, 2.031], [4.933, 7.376, 5.221], [5.923, 3.243, 1.586], [2.58, 7.629, 6.768], [8.621, 3.653, 1.461], [9.252, 6.997, 4.958], [7.705, 0.863, 1.349], [5.519, 0.52, 3.019]], "Si": [[2.504, 3.634, 3.724], [9.278, 8.711, 9.124], [7.258, 4.724, 9.545], [0.547, 1.496, 3.881], [10.814, 9.295, 2.39], [4.359, 10.571, 7.964], [6.42, 6.273, 11.123], [0.482, 1.992, 6.227], [2.369, 9.28, 7.428], [7.658, 2.699, 10.858], [10.911, 8.913, 7.407], [1.037, 8.798, 12.081], [1.97, 8.565, 9.772], [5.432, 3.358, 3.259], [8.661, 7.452, 3.364], [1.061, 10.63, 5.795], [10.426, 10.854, 0.443], [6.089, 0.887, 4.673], [5.687, 4.988, 1.377], [7.301, 10.218, 5.899], [5.049, 12.037, 9.795], [11.022, 7.009, 1.933], [2.656, 9.125, 1.369], [4.01, 6.082, 0.197], [1.854, 5.504, 0.755], [8.354, 10.361, 3.792], [3.705, 4.606, 7.441], [6.296, 1.608, 9.212], [6.653, 10.884, 11.229], [1.986, 12.031, 3.921], [0.505, 3.752, 1.602], [2.013, 3.756, 6.067], [4.112, 11.875, 12.16], [10.624, 1.85, 3.783], [2.055, 11.356, 1.666], [8.675, 5.336, 0.875], [2.217, 10.887, 10.762], [2.258, 8.227, 3.512], [1.563, 6.376, 7.531], [5.044, 10.962, 5.731], [11.862, 5.308, 5.495], [9.391, 0.616, 0.767], [7.903, 0.106, 5.949], [7.33, 2.573, 0.887], [9.774, 12.14, 4.639], [10.516, 5.408, 11.591], [10.866, 3.171, 5.719], [4.368, 8.925, 4.461], [3.663, 6.647, 9.532], [2.139, 5.915, 3.028], [6.028, 8.972, 2.701], [8.969, 3.169, 7.013], [11.388, 3.213, 12.091], [5.721, 3.62, 8.055], [10.367, 6.536, 9.495], [12.323, 6.732, 0.039], [9.022, 5.242, 8.084], [11.086, 11.14, 6.517], [0.39, 11.057, 0.008], [10.08, 2.684, 1.658], [9.935, 0.073, 9.18], [8.225, 1.159, 7.971], [0.598, 0.086, 7.718], [6.023, 6.359, 4.285], [6.901, 3.757, 5.953], [9.109, 10.654, 10.659], [4.755, 8.362, 0.725], [0.071, 9.018, 4.22], [9.861, 1.646, 11.002], [6.512, 12.011, 1.838], [12.202, 5.482, 3.178], [7.572, 8.524, 7.494], [0.026, 7.611, 8.742], [4.149, 6.824, 6.67], [10.877, 7.464, 5.512], [3.815, 0.92, 2.802], [5.574, 8.665, 8.692], [8.17, 6.503, 6.268], [6.006, 8.641, 11.046]]}}, "run_times": ["melt and quenches on learned NEPs in LAMMPS, and an anneal on PET-MAD-S 1.6, 6 runs (97 to 103 atoms): 4,462 to 6,004 s each on 4 vCPUs (AMD EPYC).", "r²SCAN response to a field in our DFT code (103 atoms): 150 s on one H100.", "r²SCAN+rVV10 force constants in our DFT code, along moves proposed by the learned potential PET-MAD-S 1.6 (103 atoms): 421 s on 8 vCPUs (Intel Xeon)."]}